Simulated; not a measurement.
{"formula": "AgAsO3", "space_group": "R-3", "property": "orbital make-up of the electronic states", "method": {"name": "r²SCAN, with Löwdin's projections of the states", "program": "our DFT code", "known_error": "In our tests on 61 crystals, our DFT code and VASP agreed within 0.05 eV on a centre and 1 point on a share nine times in ten, but another choice of orbitals often changes a share by 10 to 60% of itself, and typically moves a centre by 0.1 eV, or by 0.3 for an early metal's d and 0.7 for a metal's p."}, "notes": ["Our DFT code projects the states on free atoms' orbitals, made orthogonal by Löwdin's method, and our own script averages over energy, so counts and shares are approximate.", "A shell's centre is the mean energy of the middle 80% of its filled states, over all its element's atoms, and its marks are the means around their 10% and 90% points. Its count includes its share of the bonds, so a formally empty shell has one too.", "What a shell has below the lowest energy that is counted, as in the 2s bands of N, O and F, is left out, so its count can be short.", "Energies are from the valence-band top, and states are counted down to −12 eV, or −17 for As 4s. A shell may have gaps between its marks, so its centre is a mean and needn't be a level. Weight in a distant band can pull a mark far out, and the centre too.", "The shares of the highest filled and the lowest empty state are means over any states that are degenerate with them. Those within 0.3 eV can differ, since a flatter band nearby can outweigh that state.", "The remaining notes are on the crystal's structure and ground state.", "r²SCAN puts Cu's and Ag's filled d levels too high, so such a compound's gap is typically 0.8 to 1.5 eV too narrow, and can close."], "caution": "Some of these results are doubtful; see the notes after them.", "values": {"filled_shells": {"Ag 4d": {"electrons_per_atom": 9.9, "centre_eV": -1.65, "lower_mark_eV": -3.3, "upper_mark_eV": -0.5}, "As 4s": {"electrons_per_atom": 0.7, "centre_eV": -10.5, "lower_mark_eV": -12.3, "upper_mark_eV": -7.8}, "As 4p": {"electrons_per_atom": 1.2, "centre_eV": -6.37, "lower_mark_eV": -7.9, "upper_mark_eV": -3.8}, "O 2p": {"electrons_per_atom": 4.9, "centre_eV": -3.73, "lower_mark_eV": -7.4, "upper_mark_eV": -1.1}}, "shares_within_0.3_eV_of_the_valence_band_top_percent": {"Ag 4d": 58, "O 2p": 39, "the rest": 3}, "shares_within_0.3_eV_of_the_conduction_band_bottom_percent": {"As 4s": 14, "O 2p": 10, "Ag 4d": 4, "the rest": 72}, "shares_of_the_highest_filled_state_percent": {"Ag 4d": 58, "O 2p": 40, "the rest": 2}, "shares_of_the_lowest_empty_state_percent": {"As 4s": 14, "O 2p": 5, "Ag 4d": 4, "the rest": 76}}, "structure": {"cell": {"a": 4.899, "c": 17.199}, "sites": [["Ag", "6c", 0, 0, 0.1451], ["As", "6c", 0, 0, 0.3355], ["O", "18f", 0.0034, 0.3855, 0.9397]], "relaxed_in": "r²SCAN", "starting_structure": "a calculated one from the Materials Project"}, "ground_state": {"method": "r²SCAN", "program": "our DFT code", "energy_above_hull_meV_per_atom": 0, "magnetic_order": "none"}, "notes_on_the_results": {"notes": ["The rest of the states lies in shells that aren't named, such as most elements' outer s, or in no orbital, as between the atoms. At the conduction-band bottom it is so large that the named shells are a poor description. Most metals' empty p shells aren't projected on, so their neighbours' counts and shares take in part of that weight.", "The remaining notes are on the crystal's structure and ground state.", "Learned potentials relaxed some other structures of this formula and put them higher, and DFT didn't calculate them, so one may still be lower."]}, "run_times": {"this_property": ["Our DFT code, r²SCAN single point with density of states (10 atoms, 6×6×6 k-mesh, 14×14×14 k-mesh for the density of states): 20 s on 16 vCPUs (AMD EPYC)."]}}